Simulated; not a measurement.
{"formula": "In2(CN2)3", "space_group": "R-3c", "property": "Seebeck coefficient against doping and temperature", "of": {"carriers": "electrons"}, "method": {"name": "Boltzmann equation at a constant relaxation time, on r²SCAN's bands with spin–orbit coupling", "program": "The DFT code and BoltzTraP2 26.3.1", "known_error": "In our only tests with gaps over 1 eV in r²SCAN, on three oxides and TiCoSb, whose gaps reach 2.2 eV, it fell short of all 14 measured coefficients, typically by a third. Our checks add no k-points between the lines that a note describes, so a value can occasionally be off by several times what they show, above all where many bands cross near an edge, as in a supercell."}, "notes": ["Each mass is that of one parabolic band with as many electrons and the same conductivity or Seebeck coefficient.", "The values without an axis are for grains of all orientations side by side.", "While one sign of carrier conducts, the coefficient depends on how the relaxation time changes with energy, and not on its length. The second set of values has scattering in proportion to the density of states, which in doped crystals missed measurements by more, nearly always falling short, and sometimes had the wrong sign.", "The highest power factor is sought among the dopings of 10¹⁷ to 10²¹ per cm³ that give the coefficient the carriers' own sign, and leave the Fermi level within 0.5 eV of the gap.", "Doping only moves the Fermi level in the static crystal's bands, which is crude at 10²¹ per cm³. Phonon drag and polarons are left out, and whether the crystal can be so doped or so heated isn't calculated.", "The remaining notes are on the crystal's structure and ground state.", "The gap in r²SCAN is typically 20 to 30% too narrow, by our tests."], "values": {"net_doping_per_cm3": [1e+18, 1e+19, 1e+20, 1e+21], "seebeck_coefficient_microvolt_per_K": {"300 K": [-484, -289, -118, -31], "600 K": [-577, -380, -192, -60], "900 K": [-632, -434, -242, -86]}, "seebeck_coefficient_with_scattering_by_density_of_states_microvolt_per_K": {"300 K": [-438, -244, -83, -14], "600 K": [-526, -330, -146, -29], "900 K": [-578, -380, -190, -44]}, "seebeck_coefficient_by_axis_microvolt_per_K": {"a": {"300 K": [-483, -288, -116, -30], "600 K": [-574, -377, -189, -59], "900 K": [-628, -431, -238, -84]}, "c": {"300 K": [-486, -290, -119, -31], "600 K": [-579, -381, -194, -61], "900 K": [-634, -436, -243, -87]}}, "conductivity_over_relaxation_time_1e18_per_ohm_m_s": {"300 K": [0.034, 0.34, 3.4, 29], "600 K": [0.033, 0.33, 3.3, 29], "900 K": [0.032, 0.32, 3.1, 28]}, "conductivity_over_relaxation_time_by_axis_1e18_per_ohm_m_s": {"a": {"300 K": [0.02, 0.2, 1.9, 16], "600 K": [0.019, 0.19, 1.9, 16], "900 K": [0.018, 0.18, 1.8, 15]}, "c": {"300 K": [0.063, 0.63, 6.2, 55], "600 K": [0.062, 0.61, 6.1, 55], "900 K": [0.06, 0.6, 5.9, 53]}}, "fermi_level_above_the_conduction_band_bottom_eV": {"300 K": [-0.08, -0.02, 0.08, 0.35], "600 K": [-0.22, -0.09, 0.05, 0.34], "900 K": [-0.38, -0.19, 0.0, 0.33]}, "conductivity_mass_in_electron_masses": {"300 K": [0.82, 0.82, 0.84, 0.97], "600 K": [0.85, 0.85, 0.87, 0.99], "900 K": [0.88, 0.89, 0.9, 1.0]}, "seebeck_mass_in_electron_masses": {"300 K": [0.93, 0.93, 0.95, 1.0], "600 K": [0.95, 0.96, 0.97, 1.0], "900 K": [0.97, 0.97, 0.98, 1.0]}, "highest_power_factor_over_relaxation_time_1e10_W_per_m_K2_s": {"300 K": 4.7, "600 K": 13, "900 K": 23}, "doping_at_that_power_factor_per_cm3": {"300 K": 8e+19, "600 K": 2e+20, "900 K": 4e+20}, "seebeck_coefficient_at_that_power_factor_microvolt_per_K": {"300 K": -132, "600 K": -133, "900 K": -137}, "gap_of_these_bands_eV": 2.63}, "structure": {"cell": {"a": 6.094, "c": 28.914}, "sites": [["In", "12c", 0, 0, 0.1638], ["C", "18e", 0.303, 0, 0.25], ["N", "36f", 0.0047, 0.3987, 0.9574]], "relaxed_in": "r²SCAN", "starting_structure": "a calculated one from the Alexandria database"}, "ground_state": {"method": "r²SCAN", "program": "dft", "energy_above_hull_meV_per_atom": 0, "magnetic_order": "none"}, "notes_on_the_results": {"notes": ["The bands have a gap of 2.63 eV, against a gap of 2.63 eV without spin–orbit coupling.", "Within 0.3 eV of their bottom, the conduction bands have minima at Γ (one valley).", "The sums count the calculated bands' states within 1.2 eV of the band edges, with BoltzTraP2's limit on the Fermi function's argument (fd._FD_XMAX) set to 60. For the second set, our script finds the mean squared velocity at each energy in bins of 0.005 meV, on up to eight randomly shifted k-meshes.", "BoltzTraP2 interpolated the bands from 351 k-points that symmetry leaves distinct, and misses further points near the edges by about 1 meV. The crystal's lattice planes lie up to 9.6 Å apart, so each k-point near a band edge was put on a line of 16 across the zone, at right angles to those planes. As a check, the sums were repeated with lines of half as many, and with a Fourier series that is smoother from one line to the next, each time with other random shifts. That changes the given tables of Seebeck coefficients and conductivities by 5% or less, with a coefficient's size taken as at least 86 μV/K and at most 500."]}, "run_times": {"this_property": ["r²SCAN+SOC single point with band energies, 3 runs (22 atoms, 32 k-points): from 12 s (bands at 19 k-points) to 27 s (bands at 81 k-points) on 16 vCPUs (AMD EPYC), summing to 59 s.", "r²SCAN+SOC single point with band energies (22 atoms, 32 k-points, bands at 249 k-points): 4.4 min on 16 vCPUs (Intel Xeon).", "BoltzTraP2, band interpolation and Boltzmann transport, 3 runs (22 atoms, 10 bands): from 23 s to 26 s (both of those: 351 irreducible k-points) on 4 vCPUs (AMD EPYC), summing to 72 s.", "BoltzTraP2, band interpolation and search for valleys (22 atoms, 10 bands, 108 irreducible k-points): 3 s on 4 vCPUs (Intel Xeon).", "Together these used 91 vCPU-minutes."]}}